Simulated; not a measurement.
{"material": "amorphous SiO₂/largely crystalline HfO₂ with an oxide layer of 50% Li and 50% Sr", "family": "dipole layers between amorphous silica and largely crystalline hafnia", "design": {"dopant": "Sr", "codopant": "Li", "share": 50}, "added_cations_1e14_per_cm2": {"Li": 3.63, "Sr": 3.63}, "method": "Learned potentials made this structure. NEP89 quenched the two films, and PET-MAD relaxed them, and then, with every mass set to 25 u, melted the middle of the stack at 5000 K, held it at 3200 K for 4.5 ps, cooled it to 1400 K in 9 ps and then to 100 K, and relaxed it. r²SCAN at 500 eV (PAW, Γ point, dipole correction) then relaxed it for up to 12 steps, towards 0.12 eV/Å. Atoms tagged 0 stayed where the potentials put them, and those tagged 2 moved as one body. The undoped stacks' and crystalline oxides' values were calculated beforehand in the DFT code, with the same PAW files. A threshold shift is the vacuum step of a blank, which is the same stack with a layer of HfO₂, less this stack's.", "check_against_measurements": "This method missed its check: for six elements, differences between mean shifts were 0.32 V off, where 0.25 was allowed and predicting no change gives 0.44. That supports a large change's direction, and not its size. The other quantities are unchecked. No measured shift was compared for Li. Measured with Sr alone, in other stacks: the most negative of five caps of unknown dose (Kirsch et al., Applied Physics Letters, 2008), whose shifts were 0.25 to 0.6 V in size (Sivasubramani et al., VLSI Symposium 2007).", "limits": "There is no silicon channel, gate metal or fixed charge, and the layer was put at the interface by hand. The potentials have no explicit long-range electrostatics. PET-MAD's energies favour large dipoles more than r²SCAN's do, so it probably exaggerates differences between layers. The slab's free faces can set its gap. The melt's height is fixed by an assumed volume for each oxide, which the added thickness mostly repeats.", "note": "This is one small glass. Its step scatters from glass to glass by 0.6 to 1.2 V, depending on the layer, so only the mean of many is a prediction. A state's shares are as the DFT code divides it among the atoms, and another division would give other shares.", "zero_of_the_shifts": "The blank only adds HfO₂ to HfO₂, which should shift nothing, yet its vacuum step lies 0.26 ± 0.05 V from that of the stack with no layer, for an unknown cause. So the zero of these shifts is unsure by about that much, and those from the blank were mostly more negative than the measured ones.", "threshold_shift_of_all_cells_V": {"mean": -0.884, "standard_error": 0.082, "cells": 128, "mean_from_the_stack_with_no_layer": -0.619}, "r2SCAN": {"vacuum_step_hafnia_less_silica_eV": -1.201, "slab_gap_eV": 4.445, "highest_filled_state_shares": {"O": 0.94, "Si": 0.04, "Hf": 0.0, "Li": 0.01, "Sr": 0.0}, "lowest_empty_state_shares": {"O": 0.4, "Si": 0.0, "Hf": 0.6, "Li": 0.0, "Sr": 0.0}, "threshold_shift_V": -0.417, "largest_force_left_eV_per_angstrom": 0.086, "dopants": {"Li": {"effective_coordination_number": 2.96, "oxygen_bond_angstrom": 1.968, "share_of_its_oxygens_on_Si": 0.91, "share_of_its_oxygens_on_Hf": 0.18}, "Sr": {"effective_coordination_number": 5.49, "oxygen_bond_angstrom": 2.508, "share_of_its_oxygens_on_Si": 0.55, "share_of_its_oxygens_on_Hf": 0.5}}, "Si_O_Si_bridges": 42, "oxygens_on_one_Si": 12, "O_O_bonds": 0}, "structure_from_the_learned_potentials": {"cell_angstrom": [10.5, 10.5, 28.0], "elements": "O O O O Si O Si O O O O O Si O O Si Si Si O Si Si O O O Si O Si O O Si O O O Si O O O O O Si Si O O Si O O O O O Si Si O O O O O O Si Si O Si O O O Si Si O O Si O O Si O O Hf Hf O O O O O O O O O Hf Hf O Hf O Hf Hf Hf Hf O O Hf O Hf O O O O O O O O Hf Hf O Hf Hf Hf O O O Hf O O O O O O Hf O Hf O O O O O O Hf Hf O O O Hf O O O O Hf Hf O Li Sr O Sr O Li O Li Sr Li Sr O O", "tags": "10110000110111101011100100001110110111110001000101110100000011100101001011211212112221121211122221221211121222221122222121121111121221211112221211111111111111", "positions_angstrom": [[5.078, 6.66, 10.348], [8.443, 6.073, 7.723], [7.145, 7.219, 11.811], [5.708, 10.422, 11.958], [9.724, 2.888, 8.204], [2.887, 0.908, 7.909], [4.263, 3.494, 6.876], [10.034, 6.24, 5.713], [0.863, 9.328, 9.947], [1.507, 1.465, 13.279], [4.219, 4.968, 6.21], [9.078, 6.169, 10.412], [3.332, 1.844, 9.252], [3.157, 4.958, 10.211], [0.866, 6.846, 14.172], [7.697, 0.242, 5.734], [1.256, 2.349, 11.957], [8.454, 5.959, 6.09], [7.258, 1.766, 10.888], [1.583, 6.981, 15.657], [5.56, 6.785, 11.933], [3.634, 6.554, 8.071], [2.22, 6.694, 5.907], [10.05, 2.247, 11.626], [1.938, 1.7, 6.822], [7.77, 4.581, 5.5], [6.352, 8.117, 5.994], [4.83, 7.526, 5.849], [7.374, 4.362, 9.461], [6.097, 0.634, 10.573], [8.488, 5.065, 12.895], [3.028, 2.708, 6.12], [8.9, 8.809, 8.983], [8.617, 5.255, 9.128], [8.655, 2.882, 7.017], [9.287, 1.722, 9.23], [4.725, 8.013, 12.58], [5.443, 5.389, 12.696], [2.211, 2.065, 10.486], [8.934, 1.38, 10.749], [7.491, 9.409, 8.377], [9.236, 10.458, 5.29], [0.541, 7.594, 7.808], [2.011, 8.803, 10.976], [6.641, 9.567, 5.262], [3.904, 3.24, 8.469], [10.012, 4.357, 8.839], [6.622, 9.944, 9.621], [6.643, 8.289, 7.576], [3.583, 6.38, 9.696], [8.536, 6.344, 11.967], [3.275, 9.792, 11.253], [7.672, 0.173, 7.368], [1.362, 8.634, 12.416], [0.144, 10.117, 7.575], [0.609, 8.67, 5.407], [5.844, 3.1, 6.706], [0.024, 8.908, 8.656], [0.727, 7.261, 6.207], [7.322, 1.73, 5.182], [0.193, 8.146, 13.415], [1.291, 3.932, 12.276], [2.525, 7.458, 10.289], [1.306, 0.767, 5.65], [0.179, 10.134, 5.945], [4.375, 9.59, 12.462], [0.671, 2.4, 7.623], [9.506, 7.565, 12.456], [3.73, 6.478, 6.474], [7.495, 7.1, 5.448], [4.773, 1.402, 9.958], [7.357, 3.101, 6.088], [7.947, 3.464, 17.226], [3.156, 2.124, 15.666], [7.407, 7.149, 22.39], [3.615, 1.914, 17.601], [6.945, 9.678, 15.013], [8.555, 1.899, 22.818], [5.292, 1.968, 18.946], [8.881, 3.65, 21.005], [5.022, 7.222, 17.059], [10.168, 8.907, 19.127], [3.305, 5.396, 22.816], [0.907, 3.646, 20.812], [0.868, 8.898, 22.771], [0.98, 0.117, 18.646], [9.223, 1.987, 17.012], [8.556, 8.897, 22.818], [6.488, 3.966, 18.508], [6.156, 3.651, 20.805], [1.288, 1.313, 15.411], [5.5, 0.396, 15.091], [0.846, 7.249, 18.719], [7.408, 3.649, 22.392], [3.311, 8.903, 22.814], [6.115, 8.9, 22.759], [4.747, 8.901, 21.285], [7.478, 5.682, 18.581], [9.999, 8.9, 21.296], [3.31, 1.9, 22.814], [10.471, 0.23, 16.881], [3.626, 3.649, 20.997], [5.357, 4.111, 16.827], [0.349, 7.141, 16.73], [2.433, 0.205, 17.076], [3.631, 7.15, 21.005], [2.916, 3.872, 18.029], [4.746, 1.901, 21.284], [7.41, 0.148, 22.391], [0.866, 1.901, 22.773], [9.998, 1.9, 21.297], [2.16, 3.648, 22.395], [6.335, 10.49, 18.652], [2.141, 8.991, 18.903], [8.88, 7.152, 21.0], [6.11, 5.4, 22.762], [2.16, 7.149, 22.396], [6.157, 7.148, 20.803], [0.909, 7.152, 20.811], [4.95, 5.4, 19.135], [3.63, 0.152, 20.998], [7.761, 0.706, 17.525], [2.7, 6.799, 18.141], [2.165, 0.149, 22.396], [6.438, 1.924, 14.394], [3.851, 5.451, 17.194], [0.739, 2.789, 16.849], [10.119, 1.95, 19.074], [7.349, 8.756, 18.428], [0.863, 5.404, 22.763], [2.556, 8.259, 15.8], [8.553, 5.402, 22.814], [4.744, 5.399, 21.287], [3.517, 8.798, 17.48], [6.114, 1.902, 22.758], [4.942, 0.078, 17.093], [0.156, 5.335, 19.101], [1.067, 3.508, 18.716], [4.884, 8.926, 19.168], [8.883, 0.149, 21.005], [0.909, 0.148, 20.816], [6.158, 0.148, 20.805], [6.218, 7.163, 18.716], [9.994, 5.402, 21.29], [2.504, 5.616, 15.643], [2.013, 5.062, 13.696], [8.468, 0.434, 13.651], [4.052, 10.207, 13.89], [6.712, 4.214, 14.659], [9.747, 1.917, 15.05], [9.887, 3.881, 12.795], [2.241, 1.735, 19.078], [1.407, 4.665, 10.487], [5.439, 3.96, 10.626], [8.512, 8.716, 11.014], [8.876, 8.917, 16.556], [10.161, 9.272, 14.389], [8.964, 10.415, 11.318]]}, "structure_after_r2SCAN": {"cell_angstrom": [10.5, 10.5, 28.0], "elements": "O O O O Si O Si O O O O O Si O O Si Si Si O Si Si O O O Si O Si O O Si O O O Si O O O O O Si Si O O Si O O O O O Si Si O O O O O O Si Si O Si O O O Si Si O O Si O O Si O O Hf Hf O O O O O O O O O Hf Hf O Hf O Hf Hf Hf Hf O O Hf O Hf O O O O O O O O Hf Hf O Hf Hf Hf O O O Hf O O O O O O Hf O Hf O O O O O O Hf Hf O O O Hf O O O O Hf Hf O Li Sr O Sr O Li O Li Sr Li Sr O O", "tags": "10110000110111101011100100001110110111110001000101110100000011100101001011211212112221121211122221221211121222221122222121121111121221211112221211111111111111", "positions_angstrom": [[5.075, 6.716, 10.309], [8.443, 6.073, 7.723], [7.178, 7.245, 11.716], [5.752, 10.464, 11.95], [9.724, 2.888, 8.204], [2.887, 0.908, 7.909], [4.263, 3.494, 6.876], [10.034, 6.24, 5.713], [0.923, 9.375, 9.881], [1.496, 1.52, 13.114], [4.219, 4.968, 6.21], [9.134, 6.18, 10.35], [3.33, 1.853, 9.231], [3.162, 4.97, 10.214], [0.838, 6.97, 13.948], [7.697, 0.242, 5.734], [1.216, 2.442, 11.823], [8.454, 5.959, 6.09], [7.256, 1.798, 10.821], [1.575, 7.22, 15.396], [5.597, 6.83, 11.873], [3.634, 6.554, 8.071], [2.22, 6.694, 5.907], [10.026, 2.316, 11.531], [1.938, 1.7, 6.822], [7.77, 4.581, 5.5], [6.352, 8.117, 5.994], [4.83, 7.526, 5.849], [7.375, 4.38, 9.472], [6.105, 0.658, 10.544], [8.591, 5.179, 12.873], [3.028, 2.708, 6.12], [8.899, 8.816, 8.985], [8.624, 5.253, 9.116], [8.655, 2.882, 7.017], [9.273, 1.691, 9.164], [4.785, 8.051, 12.569], [5.485, 5.436, 12.636], [2.195, 2.098, 10.424], [8.923, 1.418, 10.684], [7.491, 9.409, 8.377], [9.236, 10.458, 5.29], [0.541, 7.594, 7.808], [2.058, 8.854, 10.912], [6.641, 9.567, 5.262], [3.904, 3.24, 8.469], [10.012, 4.357, 8.839], [6.613, 9.939, 9.617], [6.643, 8.289, 7.576], [3.581, 6.393, 9.692], [8.599, 6.408, 11.883], [3.37, 9.785, 11.148], [7.672, 0.173, 7.368], [1.389, 8.831, 12.346], [0.144, 10.117, 7.575], [0.609, 8.67, 5.407], [5.844, 3.1, 6.706], [0.024, 8.908, 8.656], [0.727, 7.261, 6.207], [7.322, 1.73, 5.182], [0.166, 8.288, 13.237], [1.262, 4.001, 12.218], [2.499, 7.442, 10.308], [1.306, 0.767, 5.65], [0.179, 10.134, 5.945], [4.41, 9.616, 12.41], [0.671, 2.4, 7.623], [9.524, 7.701, 12.25], [3.73, 6.478, 6.474], [7.495, 7.1, 5.448], [4.766, 1.405, 9.945], [7.357, 3.101, 6.088], [7.912, 3.811, 16.921], [3.089, 2.666, 15.366], [7.431, 7.527, 22.055], [3.661, 2.364, 17.259], [7.066, 9.824, 14.801], [8.579, 2.278, 22.483], [5.306, 2.331, 18.661], [8.905, 4.029, 20.67], [5.045, 7.588, 16.711], [10.212, 9.285, 18.777], [3.328, 5.774, 22.48], [0.931, 4.025, 20.477], [0.892, 9.277, 22.436], [1.012, 0.509, 18.307], [9.225, 2.378, 16.706], [8.58, 9.276, 22.483], [6.485, 4.316, 18.234], [6.179, 4.029, 20.47], [1.327, 1.743, 15.165], [5.651, 0.549, 14.814], [0.91, 7.615, 18.415], [7.431, 4.027, 22.056], [3.334, 9.281, 22.479], [6.138, 9.279, 22.424], [4.77, 9.28, 20.95], [7.463, 6.053, 18.176], [10.022, 9.278, 20.961], [3.333, 2.278, 22.479], [10.476, 0.64, 16.53], [3.65, 4.027, 20.662], [5.283, 4.298, 16.593], [0.352, 7.373, 16.473], [2.465, 0.627, 16.709], [3.655, 7.528, 20.67], [2.91, 4.287, 17.769], [4.77, 2.279, 20.95], [7.434, 0.526, 22.056], [0.889, 2.279, 22.438], [10.022, 2.278, 20.962], [2.184, 4.026, 22.06], [6.343, 10.865, 18.332], [2.172, 9.383, 18.521], [8.903, 7.531, 20.665], [6.134, 5.778, 22.427], [2.184, 7.527, 22.061], [6.181, 7.526, 20.468], [0.933, 7.53, 20.476], [4.978, 5.773, 18.809], [3.654, 0.53, 20.663], [7.759, 1.071, 17.183], [2.752, 7.16, 17.844], [2.188, 0.527, 22.062], [6.552, 2.092, 14.128], [3.902, 5.809, 16.894], [0.692, 3.246, 16.55], [10.12, 2.317, 18.743], [7.367, 9.135, 18.189], [0.886, 5.782, 22.428], [2.497, 8.539, 15.515], [8.576, 5.78, 22.48], [4.767, 5.777, 20.952], [3.537, 9.171, 17.102], [6.138, 2.28, 22.423], [4.97, 0.445, 16.763], [0.154, 5.723, 18.807], [1.069, 3.914, 18.394], [4.883, 9.301, 18.82], [8.906, 0.527, 20.67], [0.932, 0.526, 20.481], [6.181, 0.527, 20.47], [6.233, 7.544, 18.382], [10.018, 5.781, 20.956], [2.539, 5.892, 15.39], [2.015, 5.183, 13.564], [8.638, 0.65, 13.542], [4.076, 10.288, 13.812], [6.827, 4.385, 14.52], [9.756, 2.441, 14.71], [9.899, 3.823, 13.104], [2.261, 2.128, 18.716], [1.347, 4.859, 10.499], [5.436, 3.956, 10.641], [8.375, 8.801, 11.014], [8.956, 9.18, 16.384], [10.108, 9.37, 14.23], [8.97, 10.462, 11.263]]}, "run_times": ["melt and quench of 2 cells with the learned potential PET-MAD, 64 runs (158 atoms): 2,682 to 5,552 s each on 4 vCPUs (AMD EPYC, Intel Xeon).", "r²SCAN relaxation, 128 runs (158 atoms): 75 to 1,528 s each on 16 vCPUs (AMD EPYC, Intel Xeon).", "HSE06 single point, 4 runs (158 atoms): 374 to 922 s each on 16 vCPUs (AMD EPYC, Intel Xeon)."]}